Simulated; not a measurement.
{"formula": "Au3NbTe4", "space_group": "P-43m", "property": "point defect", "of": {"defect": "Hf on Nb's site"}, "method": {"name": "HSE06 supercell at one k-point, with the atoms held where r²SCAN+rVV10 left them after a search in PBEsol, and corrected for its size", "program": "VASP 6.6.1, with our DFT code for the band gap and the permittivities, and pydefect 0.10.1 for the correction"}, "notes": ["Charges from +1 to −1 were calculated, in a supercell of 48 atoms whose images lie 10.8 Å apart. There, at one mean-value k-point, away from Γ, VASP relaxed eight defect structures with PBEsol, and then, with r²SCAN+rVV10, the best at each charge that the defect held. A relaxation stops, often at its first step in the second functional, once it is predicted to gain under 4 meV more in the first or 8 meV in the second, and that gain is counted. One that runs out of steps may have up to 50 meV left. The size correction (after Kumagai and Oba) uses a static permittivity of 11.1.", "Where Hf has a partly filled d or f shell, its levels are less sure, since its structures and spins come from semilocal functionals, and a hybrid too can misplace such a shell.", "Only the nearest neighbours are listed, so longer bonds may be left out.", "A shallow level's depth isn't the hybrid's own, since the model takes its mass and permittivity from the study in r²SCAN.", "Spin–orbit coupling is left out, though it is strong in the 5d shell of Hf, so any level or spin that involves that shell is less sure.", "The remaining notes are on the crystal's structure and ground state.", "Without spin–orbit coupling, a narrow gap in r²SCAN+rVV10 of a compound of Sb, Te, Hg or Tl can be too wide as well as too narrow."], "caution": "Some of these results are doubtful; see the notes after them.", "values": {"host_band_gap_eV": 1.57, "stable_charges": [0, -1], "transition_levels": [{"charges": "0/-1", "above_valence_band_eV": 0.05, "below_conduction_band_eV": 1.52, "kind": "shallow acceptor"}]}, "structure": {"cell": {"a": 6.209}, "sites": [["Au", "3c", 0, 0.5, 0.5], ["Nb", "1b", 0.5, 0.5, 0.5], ["Te", "4e", 0.2462, 0.2462, 0.2462]], "relaxed_in": "r²SCAN+rVV10", "starting_structure": "a calculated one from the Alexandria database"}, "ground_state": {"method": "r²SCAN+rVV10", "program": "our DFT code", "energy_above_hull_meV_per_atom": 1, "magnetic_order": "none"}, "notes_on_the_results": {"notes": ["VASP then ran HSE06 on two of the defect's structures and on the perfect cell, with the atoms held. Those are the states that were stable in r²SCAN or might become so, with any other spin that lay lowest in PBEsol but that neither of the two could hold, and the hybrid hasn't tested any other charge. The valence-band top is the perfect cell's highest level, moved by r²SCAN's step from its k-point to the true top, and the gap of 1.6 eV is HSE06's by our DFT code. These values leave out spin–orbit coupling, which narrows the ground state's gap by 0.09 eV.", "As the Fermi level rises through the gap, the defect's charge goes from 0 to −1. (0/−1) is shallow: no deeper state of its hole was found, and a hydrogen-like model with a calculated band mass of 0.47 free-electron masses binds it by roughly 0.051 eV. No positive state was found to be stable in the gap.", "Counting from the valence-band top, the study from r²SCAN+rVV10's energies, in the same gap, has (0/−1) shallow, about 0.051 eV from the valence-band top by a hydrogen-like model.", "At a charge of −1, it has 4 Te at 2.85 Å and 6 Au at 3.04 to 3.08 Å, where Nb had 4 Te at 2.73 Å and 6 Au at 3.10 Å.", "In HSE06 some of the charge is in a band at a charge of 0, so that state is left out.", "These further numbers aren't settled. A state at a charge of 0 isn't counted, since some of the charge is in a band. If it is counted, then by HSE06's own states, at 0 and −1, (0/−1) lies 0.10 eV above the valence-band top. The energy of so spread a hole depends on the cell. At its one k-point, the perfect crystal's highest filled level lies 0.16 eV below the valence-band top, and the hole gains up to 0.09 eV by exchange with itself."], "on_the_method": {"known_error": "Only two deep acceptors' levels were checked, which were 0.06 and 0.13 eV deeper than measured."}}, "run_times": {"this_property": ["Our DFT code, r²SCAN single point, 2 runs (8 atoms): 8 s (54 k-points) and 11 s (256 k-points) on 4 vCPUs (AMD EPYC).", "Our DFT code, r²SCAN single point with band energies, 2 runs (8 atoms, 54 k-points): 11 s (bands at 14 k-points) and 13 s (bands at 19 k-points) on 4 vCPUs (AMD EPYC).", "Our DFT code, HSE06 single point with band energies (8 atoms, 54 k-points, bands at 4 k-points): 65 s on 16 vCPUs (AMD EPYC).", "Our DFT code, r²SCAN single point with band energies (8 atoms, 5×5×5 k-mesh, bands at 4 k-points): 12 s on 4 vCPUs (AMD EPYC).", "Our DFT code, r²SCAN DFPT Γ-point phonons, permittivity and Born charges with their ground state (8 atoms, 5×5×5 k-mesh, further k-points of its own for the field's response): 48 s on 16 vCPUs (AMD EPYC).", "pydefect, finite-size charge corrections, 8 runs: 2 to 3 s each on 4 vCPUs (AMD EPYC), summing to 22 s.", "Its runs, timed or not, include those on the perfect crystal, and the semilocal search for the defect's structures."]}}